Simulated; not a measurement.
{"material": "amorphous SiO₂/largely crystalline HfO₂ with an oxide layer of 50% Dy and 50% Po", "family": "dipole layers between amorphous silica and largely crystalline hafnia", "design": {"dopant": "Dy", "codopant": "Po", "share": 50}, "added_cations_1e14_per_cm2": {"Dy": 3.63, "Po": 3.63}, "method": "Learned potentials made this structure. NEP89 quenched the two films, and PET-MAD relaxed them, and then, with every mass set to 25 u, melted the middle of the stack at 5000 K, held it at 3200 K for 4.5 ps, cooled it to 1400 K in 9 ps and then to 100 K, and relaxed it. r²SCAN in our DFT code at 500 eV (PAW, Γ point, dipole correction) then relaxed it for up to 12 steps, towards 0.12 eV/Å. Atoms tagged 0 stayed where the potentials put them, and those tagged 2 moved as one body. The undoped stacks' and crystalline oxides' values were calculated beforehand in our DFT code, with the same PAW files. A threshold shift is the vacuum step of a blank, which is the same stack with a layer of HfO₂, less this stack's. The learned potential is poor for open 4f shells, so it melted Y in place of Dy, and only the DFT relaxation tells the two apart. There Dy is trivalent, with its 4f electrons held in the core, so their levels are left out of the gap.", "check_against_measurements": "This method missed its check: for six elements, differences between mean shifts were 0.32 V off, where 0.25 was allowed and predicting no change gives 0.44. That supports a large change's direction, and not its size. The other quantities are unchecked. Measured with Dy alone, in other stacks: about −0.25 V from a 1 nm cap, of which an unknown share reached the interface (Van Elshocht et al., Journal of Vacuum Science and Technology B 27, 209, 2009). No measured shift was compared for Po.", "limits": "There is no silicon channel, gate metal or fixed charge, and the layer was put at the interface by hand. The potentials have no explicit long-range electrostatics. PET-MAD's energies favour large dipoles more than r²SCAN's do, so it probably exaggerates differences between layers. The slab's free faces can set its gap. The melt's height is fixed by an assumed volume for each oxide, which the added thickness mostly repeats.", "note": "This is one small glass. Its step scatters from glass to glass by 0.6 to 1.2 V, depending on the layer, so only the mean of many is a prediction. A state's shares are as our DFT code divides it among the atoms, and another division would give other shares.", "caution": "Some of these results are doubtful; see the notes after them.", "zero_of_the_shifts": "The blank only adds HfO₂ to HfO₂, which should shift nothing, yet its vacuum step lies 0.26 ± 0.05 V from that of the stack with no layer, for an unknown cause. So the zero of these shifts is unsure by about that much, and those from the blank were mostly more negative than the measured ones.", "threshold_shift_of_all_cells_V": {"mean": -0.681, "standard_error": 0.073, "cells": 126, "mean_from_the_stack_with_no_layer": -0.402}, "r2SCAN": {"vacuum_step_hafnia_less_silica_eV": -1.457, "slab_gap_eV": 2.647, "highest_filled_state_shares": {"Si": 0.05, "O": 0.86, "Hf": 0.0, "Dy": 0.0, "Po": 0.09}, "lowest_empty_state_shares": {"Si": 0.02, "O": 0.47, "Hf": 0.01, "Dy": 0.01, "Po": 0.48}, "threshold_shift_V": -0.475, "largest_force_left_eV_per_angstrom": 0.107, "dopants": {"Dy": {"effective_coordination_number": 4.91, "oxygen_bond_angstrom": 2.239, "share_of_its_oxygens_on_Si": 0.63, "share_of_its_oxygens_on_Hf": 0.37}, "Po": {"effective_coordination_number": 3.71, "oxygen_bond_angstrom": 2.088, "share_of_its_oxygens_on_Si": 0.62, "share_of_its_oxygens_on_Hf": 0.31}}, "Si_O_Si_bridges": 37, "oxygens_on_one_Si": 22, "O_O_bonds": 0}, "structure_from_the_learned_potentials": {"cell_angstrom": [10.5, 10.5, 29.0], "elements": "Si O O O O Si Si O O O Si O Si O O Si Si O Si Si O O O O O O O Si O O Si O O O O O O O Si O Si Si O O Si O Si O O O O Si O O O O Si O O O Si O O Si O O Si O O Si Si Si O Hf Hf O O O O O O O O Hf O Hf O O O O O Hf O Hf O Hf O O O O O Hf Hf O O Hf Hf O O O O O Hf Hf O O O O Hf Hf O O O O Hf Hf O O O O Hf Hf O O Hf Hf O Hf Hf O O O Hf O O Dy Dy O Po O O Dy O O O Dy O O O Po O O O Po O Po", "tags": "0000010110110111001010101011001011000011011001010110110111100001101001002212221211111122212121211221211122121112221111221221121112222221122122111111111111111111111111", "positions_angstrom": [[2.89, 8.423, 5.607], [7.888, 6.806, 5.955], [8.286, 2.009, 6.933], [9.665, 8.575, 5.459], [4.387, 8.602, 5.032], [6.94, 10.323, 13.486], [6.776, 9.222, 8.488], [2.748, 6.851, 12.449], [1.89, 5.96, 19.891], [8.072, 8.752, 7.624], [9.546, 8.477, 10.875], [8.698, 5.243, 10.709], [1.938, 3.24, 6.674], [6.703, 0.161, 9.246], [7.809, 1.026, 13.989], [9.664, 5.799, 9.57], [1.843, 8.073, 8.148], [3.144, 2.26, 6.194], [5.486, 4.208, 13.392], [1.388, 6.0, 6.149], [5.659, 2.22, 10.511], [4.971, 0.527, 5.442], [9.999, 7.385, 9.793], [1.742, 9.541, 5.25], [0.62, 5.125, 9.754], [8.966, 5.626, 8.143], [7.489, 8.876, 14.028], [0.798, 3.27, 15.273], [0.643, 9.047, 7.607], [0.4, 2.81, 6.37], [10.283, 0.967, 10.039], [2.182, 4.626, 5.911], [3.223, 1.226, 18.724], [1.203, 1.914, 16.252], [7.006, 9.18, 5.197], [5.868, 2.868, 5.886], [1.496, 6.551, 7.68], [10.315, 5.756, 5.851], [2.805, 0.396, 11.224], [6.181, 8.259, 9.715], [8.16, 8.385, 6.03], [6.584, 8.569, 11.336], [6.698, 10.094, 11.874], [10.125, 0.452, 5.979], [8.85, 5.644, 6.52], [1.336, 0.784, 10.595], [0.329, 9.528, 6.069], [3.977, 0.332, 10.059], [4.987, 1.571, 7.945], [9.332, 2.079, 10.703], [2.208, 8.208, 9.674], [9.874, 1.693, 6.951], [9.636, 9.96, 10.323], [7.034, 8.575, 18.222], [2.157, 7.042, 5.172], [3.885, 4.074, 13.012], [2.984, 8.909, 16.567], [1.542, 3.194, 13.757], [6.425, 4.382, 12.092], [5.635, 9.435, 7.362], [4.702, 1.822, 6.353], [6.578, 3.609, 8.248], [3.113, 8.473, 7.224], [2.644, 3.138, 12.54], [8.087, 8.01, 11.4], [1.97, 3.516, 8.259], [2.074, 4.395, 9.63], [10.328, 1.296, 8.436], [8.047, 4.34, 6.056], [5.308, 1.076, 9.437], [7.188, 3.207, 6.778], [5.518, 9.542, 5.748], [3.508, 2.143, 22.141], [0.007, 0.672, 23.534], [8.618, 7.393, 18.125], [7.003, 2.142, 22.145], [5.252, 4.63, 23.911], [5.258, 7.071, 23.962], [3.138, 7.487, 15.747], [5.259, 9.879, 23.907], [5.584, 0.631, 19.401], [10.106, 9.948, 14.878], [8.8, 8.577, 20.311], [3.682, 9.923, 19.682], [10.443, 3.64, 18.402], [0.012, 5.129, 19.802], [0.004, 4.67, 21.954], [0.002, 7.394, 22.148], [0.012, 9.922, 21.95], [5.722, 5.423, 14.484], [1.76, 9.877, 23.905], [9.336, 8.29, 14.378], [3.505, 4.671, 21.955], [3.49, 4.874, 19.889], [0.005, 2.145, 22.148], [10.497, 0.11, 16.681], [0.424, 1.019, 18.723], [3.506, 7.392, 22.151], [8.753, 4.63, 23.909], [3.447, 3.729, 18.2], [7.01, 7.39, 22.142], [1.753, 2.618, 18.318], [6.998, 4.712, 19.714], [8.79, 3.555, 20.375], [1.76, 1.818, 23.957], [3.508, 0.672, 23.532], [10.363, 9.846, 19.83], [8.751, 7.074, 23.968], [5.347, 10.408, 13.986], [5.225, 8.755, 20.374], [5.232, 5.684, 19.109], [3.512, 9.916, 21.95], [7.006, 5.924, 23.538], [8.754, 3.26, 22.436], [7.382, 5.713, 17.49], [2.954, 9.552, 12.096], [5.21, 3.415, 20.284], [1.47, 4.481, 16.113], [7.004, 0.674, 23.536], [8.755, 8.51, 22.433], [5.382, 7.814, 12.095], [1.753, 4.626, 23.91], [8.759, 9.883, 23.901], [1.402, 9.04, 16.842], [8.982, 2.196, 18.834], [1.755, 8.508, 22.433], [9.691, 9.283, 18.012], [5.54, 3.724, 16.696], [5.552, 1.243, 16.606], [5.253, 1.823, 23.964], [5.254, 3.262, 22.436], [5.258, 8.508, 22.434], [1.749, 7.069, 23.963], [7.006, 9.92, 21.953], [0.001, 5.922, 23.539], [5.099, 2.338, 18.406], [7.136, 3.011, 18.515], [1.756, 3.26, 22.434], [3.502, 5.922, 23.541], [9.712, 3.369, 15.085], [8.753, 1.823, 23.963], [7.007, 4.668, 21.954], [6.968, 9.716, 19.792], [3.8, 8.996, 17.938], [1.781, 9.203, 20.186], [3.892, 8.496, 13.678], [7.768, 2.526, 15.472], [9.249, 7.412, 16.112], [5.502, 5.698, 16.686], [8.855, 1.337, 16.973], [8.542, 5.998, 19.76], [3.882, 7.252, 10.47], [10.492, 6.484, 18.288], [8.606, 0.615, 19.942], [3.315, 5.393, 9.692], [1.009, 6.577, 16.417], [5.841, 2.778, 14.148], [2.045, 3.644, 11.121], [0.387, 6.736, 14.27], [4.365, 1.418, 15.012], [3.381, 9.98, 15.399], [3.14, 1.603, 12.332], [10.406, 8.169, 12.277], [7.419, 3.398, 10.373], [1.807, 3.392, 20.254], [0.857, 6.24, 12.383]]}, "structure_after_r2SCAN": {"cell_angstrom": [10.5, 10.5, 29.0], "elements": "Si O O O O Si Si O O O Si O Si O O Si Si O Si Si O O O O O O O Si O O Si O O O O O O O Si O Si Si O O Si O Si O O O O Si O O O O Si O O O Si O O Si O O Si O O Si Si Si O Hf Hf O O O O O O O O Hf O Hf O O O O O Hf O Hf O Hf O O O O O Hf Hf O O Hf Hf O O O O O Hf Hf O O O O Hf Hf O O O O Hf Hf O O O O Hf Hf O O Hf Hf O Hf Hf O O O Hf O O Dy Dy O Po O O Dy O O O Dy O O O Po O O O Po O Po", "tags": "0000010110110111001010101011001011000011011001010110110111100001101001002212221211111122212121211221211122121112221111221221121112222221122122111111111111111111111111", "positions_angstrom": [[2.89, 8.423, 5.607], [7.888, 6.806, 5.955], [8.286, 2.009, 6.933], [9.665, 8.575, 5.459], [4.387, 8.602, 5.032], [7.038, 10.327, 13.4], [6.776, 9.222, 8.488], [2.915, 6.836, 12.364], [2.011, 5.86, 19.545], [8.072, 8.752, 7.624], [9.674, 8.465, 10.826], [8.774, 5.213, 10.707], [1.938, 3.24, 6.674], [6.706, 0.158, 9.227], [7.895, 1.036, 13.895], [9.682, 5.804, 9.55], [1.843, 8.073, 8.148], [3.144, 2.26, 6.194], [5.521, 4.242, 13.208], [1.388, 6.0, 6.149], [5.718, 2.197, 10.503], [4.971, 0.527, 5.442], [9.972, 7.406, 9.675], [1.742, 9.541, 5.25], [0.663, 5.172, 9.72], [8.966, 5.626, 8.143], [7.472, 8.88, 14.026], [0.806, 3.267, 15.066], [0.643, 9.047, 7.607], [0.4, 2.81, 6.37], [10.282, 0.974, 10.037], [2.182, 4.626, 5.911], [3.347, 1.125, 18.324], [1.238, 1.846, 15.908], [7.006, 9.18, 5.197], [5.868, 2.868, 5.886], [1.496, 6.551, 7.68], [10.315, 5.756, 5.851], [2.818, 0.367, 11.17], [6.364, 8.204, 9.722], [8.16, 8.385, 6.03], [6.759, 8.504, 11.34], [6.906, 10.052, 11.778], [10.125, 0.452, 5.979], [8.85, 5.644, 6.52], [1.346, 0.764, 10.565], [0.329, 9.528, 6.069], [3.996, 0.315, 10.016], [4.987, 1.571, 7.945], [9.327, 2.088, 10.684], [2.205, 8.176, 9.68], [9.874, 1.693, 6.951], [9.641, 9.961, 10.315], [7.115, 8.47, 17.88], [2.157, 7.042, 5.172], [3.905, 4.05, 12.915], [3.075, 8.884, 16.338], [1.507, 3.264, 13.543], [6.38, 4.48, 11.86], [5.635, 9.435, 7.362], [4.702, 1.822, 6.353], [6.578, 3.609, 8.248], [3.113, 8.473, 7.224], [2.673, 3.129, 12.416], [8.28, 7.956, 11.558], [1.97, 3.516, 8.259], [2.115, 4.443, 9.563], [10.328, 1.296, 8.436], [8.047, 4.34, 6.056], [5.33, 1.074, 9.429], [7.188, 3.207, 6.778], [5.518, 9.542, 5.748], [3.631, 2.028, 21.789], [0.13, 0.557, 23.182], [8.721, 7.318, 17.853], [7.126, 2.027, 21.793], [5.376, 4.515, 23.559], [5.382, 6.956, 23.61], [3.203, 7.473, 15.484], [5.382, 9.764, 23.555], [5.695, 0.545, 19.087], [10.208, 9.721, 14.551], [8.918, 8.459, 19.939], [3.809, 9.846, 19.375], [10.553, 3.544, 18.092], [0.126, 5.034, 19.476], [0.128, 4.555, 21.602], [0.125, 7.278, 21.796], [0.136, 9.806, 21.598], [5.766, 5.448, 14.289], [1.883, 9.761, 23.553], [9.311, 8.119, 14.095], [3.628, 4.556, 21.603], [3.594, 4.772, 19.557], [0.128, 2.03, 21.796], [10.555, 0.02, 16.314], [0.544, 0.926, 18.387], [3.629, 7.276, 21.799], [8.876, 4.515, 23.557], [3.564, 3.638, 17.866], [7.133, 7.274, 21.79], [1.864, 2.539, 17.954], [7.144, 4.59, 19.384], [8.888, 3.445, 20.03], [1.883, 1.703, 23.605], [3.631, 0.557, 23.18], [10.494, 9.739, 19.468], [8.875, 6.959, 23.617], [5.406, 10.458, 13.722], [5.348, 8.66, 20.029], [5.344, 5.597, 18.781], [3.635, 9.801, 21.598], [7.129, 5.808, 23.186], [8.877, 3.145, 22.084], [7.499, 5.617, 17.189], [3.003, 9.514, 12.009], [5.35, 3.316, 19.927], [1.57, 4.401, 15.946], [7.128, 0.559, 23.184], [8.878, 8.395, 22.081], [5.516, 7.785, 12.045], [1.876, 4.511, 23.558], [8.883, 9.768, 23.55], [1.503, 9.02, 16.611], [9.122, 2.074, 18.52], [1.878, 8.392, 22.081], [9.77, 9.207, 17.662], [5.626, 3.701, 16.418], [5.729, 1.211, 16.292], [5.376, 1.708, 23.612], [5.378, 3.147, 22.084], [5.382, 8.393, 22.083], [1.872, 6.953, 23.611], [7.129, 9.804, 21.601], [0.124, 5.807, 23.187], [5.209, 2.249, 18.092], [7.286, 2.909, 18.129], [1.88, 3.145, 22.082], [3.626, 5.806, 23.189], [9.723, 3.41, 14.93], [8.877, 1.708, 23.611], [7.13, 4.552, 21.602], [7.079, 9.621, 19.448], [3.935, 8.848, 17.678], [1.907, 9.109, 19.84], [4.024, 8.488, 13.561], [7.772, 2.567, 15.376], [9.328, 7.296, 15.836], [5.604, 5.667, 16.488], [8.954, 1.234, 16.666], [8.662, 5.888, 19.463], [3.983, 7.302, 10.394], [10.602, 6.423, 18.003], [8.734, 0.501, 19.62], [3.35, 5.448, 9.641], [1.1, 6.54, 16.138], [5.922, 2.793, 13.895], [2.107, 3.629, 10.995], [0.381, 6.518, 14.035], [4.482, 1.429, 14.767], [3.504, 10.0, 15.227], [3.153, 1.585, 12.267], [10.666, 8.136, 12.106], [7.439, 3.403, 10.319], [1.936, 3.286, 19.904], [1.051, 6.216, 12.203]]}, "notes_on_the_results": {"known_limit": "Where our DFT code holds a lanthanide's 4f shell in the core, it uses pslibrary's PAW files with an added f projector. That projector was set by agreement with VASP, so a repeat in VASP isn't wholly independent. "}, "run_times": ["melt and quench of 2 cells with the learned potential PET-MAD, 64 runs (166 atoms): 2,064 to 7,037 s each on 4 vCPUs (AMD EPYC, Intel Xeon).", "r²SCAN relaxation in our DFT code, 128 runs (166 atoms): 518 to 2,985 s each on 16 vCPUs (AMD EPYC, Intel Xeon).", "HSE06 single point in our DFT code, 4 runs (166 atoms): 875 to 1,582 s each on 16 vCPUs (AMD EPYC, Intel Xeon)."]}